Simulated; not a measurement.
{"formula": "In2SnTe2", "space_group": "C2/m", "property": "band gap", "method": {"name": "HSE06, without phonons or spin–orbit coupling, but for the values that name the coupling", "program": "dft", "known_error": "In our tests HSE06 closed several narrow gaps, of up to 0.3 eV, and an optical one of 0.75 eV. A zero can also be false where the real crystal has a lower symmetry."}, "notes": ["The calculation keeps the crystal's symmetry, so it could miss a gap that needs orbitals or charges to order, or atoms to pair."], "caution": "The crystal's structure or ground state is in some doubt; see the notes after the results.", "structure": {"cell": {"a": 16.243, "b": 4.611, "c": 9.177, "beta": 106.69}, "sites": [["In", "4i", 0.0102, 0, 0.2581], ["In", "4i", 0.3493, 0, 0.678], ["Sn", "4i", 0.3484, 0, 0.1782], ["Te", "4i", 0.1577, 0, 0.5866], ["Te", "4i", 0.1607, 0, 0.0719]], "relaxed_in": "r²SCAN+rVV10", "starting_structure": "a calculated one from the Alexandria database"}, "values": {"band_gap_eV": 0.0, "band_gap_with_spin_orbit_eV": 0.0}, "ground_state": {"method": "r²SCAN+rVV10", "program": "dft", "energy_above_hull_meV_per_atom": 167, "band_gap_eV": 0.0, "band_gap_with_spin_orbit_eV": 0.0, "magnetic_order": "none"}, "notes_on_the_results": {"notes": ["The bands touch, cross or nearly do, so any gap is under 0.05 eV.", "The band edges aren't followed once the gap has closed, so how far the bands overlap or have crossed is unknown.", "When HSE06 is made self-consistent with spin–orbit coupling, any gap is still under 0.05 eV.", "The remaining notes are on the crystal's structure and ground state.", "The ground state's bands, in r²SCAN+rVV10, touch or overlap only slightly, and that functional can close a real gap."]}, "run_times": {"this_property": ["HSE06 single point with band energies (10 atoms, 60 k-points, bands at 8 k-points): 35 s on 16 vCPUs (AMD EPYC).", "HSE06+SOC single point with band energies (10 atoms, 60 k-points, bands at 2 k-points): 5.2 min on 16 vCPUs (AMD EPYC).", "Together these used 93 vCPU-minutes."]}}